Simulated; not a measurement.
{"formula": "Ce4Sb3", "space_group": "I-43d", "property": "a calculation that gave no result", "of": {"calculation": "magnetocrystalline anisotropy", "settings": {"functional": "r2SCAN", "self-consistent": false}}, "method": {"name": "magnetocrystalline anisotropy, for the crystal as relaxed in r²SCAN+rVV10", "program": "dft"}, "notes": ["The remaining notes are on the crystal's structure and ground state.", "r²SCAN leaves the 4f electron of trivalent Ce at the Fermi level, which can make an insulator a metal. A partly filled 4f shell has several states in r²SCAN, and a calculation can end in one that is up to 0.1 eV per atom above the lowest.", "r²SCAN+rVV10 can give a metal moments that are too large, or that the real one lacks, and can choose the wrong order."], "caution": "The crystal's structure or ground state is in some doubt; see the notes after the results.", "structure": {"cell": {"a": 9.579}, "sites": [["Ce", "16c", 0.0721, 0.0721, 0.0721], ["Sb", "12a", 0.375, 0, 0.25]], "relaxed_in": "r²SCAN+rVV10", "starting_structure": "a calculated one from the Materials Project"}, "ground_state": {"method": "r²SCAN+rVV10", "program": "dft", "energy_above_hull_meV_per_atom": 0, "magnetic_order": "ferromagnetic", "kind_of_order_is_decided_in_this_method": false}, "notes_on_the_results": {"notes": ["No orbital moments are given, since the spins' response to spin–orbit coupling could not be solved. By its cubic symmetry the crystal has no anisotropy of second order.", "The remaining notes are on the crystal's structure and ground state.", "The magnetic order is undecided, since the states that were compared may fill their orbitals differently."]}, "run_times": {"this_calculation": ["r²SCAN single point with force-theorem magnetic anisotropy, stopped by an error (14 atoms, 5×5×5 k-mesh, spin-polarised): 7.1 min on 16 vCPUs (AMD EPYC)."]}}